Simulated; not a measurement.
{"formula": "CoGe2F6", "space_group": "C2/c", "property": "lattice thermal conductivity", "of": {"temperature_K": 300}, "method": {"name": "harmonic phonons by finite displacements in r²SCAN+U", "program": "Our DFT code for the forces and phonopy 4.13 for the interpolation, with our own scripts for the force constants and sums", "known_error": "In our tests of r²SCAN, 11 of 136 crystals with a measured structure had an imaginary mode, and in 7 crystals whose lowest mode was at 20i to 73i cm⁻¹, VASP's lay within 9 cm⁻¹ of it."}, "notes": ["Wavevectors q are in the reciprocal axes of the conventional cell. After ≡ comes the shortest equivalent one.", "The remaining notes are on the crystal's structure and ground state.", "In our tests on five chlorides and bromides, the gap in r²SCAN with a U was up to 1.5 eV too narrow. We have tested no fluoride, whose gap may be several eV too narrow.", "r²SCAN+U can choose the wrong magnetic order, or give one to a crystal that really has none."], "caution": "Some of these results are doubtful; see the notes after them.", "structure": {"cell": {"a": 9.169, "b": 11.004, "c": 5.476, "beta": 105.49}, "sites": [["Co", "4e", 0, 0.0704, 0.25], ["Ge", "8f", 0.1526, 0.3711, 0.141], ["F", "8f", 0.1074, 0.3701, 0.4518], ["F", "8f", 0.1188, 0.0658, 0.6206], ["F", "8f", 0.1381, 0.2007, 0.1487]], "relaxed_in": "r²SCAN+U (U = 2.3 eV on Co)", "starting_structure": "a calculated one from the Alexandria database"}, "values": {"conductivity_W_per_m_K": null}, "ground_state": {"method": "r²SCAN+U", "program": "our DFT code", "energy_above_hull_meV_per_atom": 113, "magnetic_order": "ferromagnetic", "kind_of_order_is_decided_in_this_method": false}, "notes_on_the_results": {"notes": ["No conductivity was calculated, since the Boltzmann equation needs every phonon to be real.", "There are imaginary modes at 6 of the 6 wavevectors that were calculated. The lowest calculated mode is 78i cm⁻¹ at the zone-boundary point q = (1, 0, 0) ≡ (0, 1, 0). It has 83% of its kinetic energy on F. F moves furthest. So the crystal would distort at 0 K, unless zero-point motion prevents it. Heat can make such a structure stable, which harmonic phonons can't show.", "The remaining notes are on the crystal's structure and ground state.", "The magnetic order is undecided, since the lowest states are too close to rank with confidence."]}, "run_times": {"this_property": ["Our DFT code, r²SCAN+U single point (18 atoms, 40 k-points, spin-polarised): 45 s on 4 vCPUs (AMD EPYC).", "Our DFT code, r²SCAN+U single point, 124 runs (spin-polarised): from 18 s (18 atoms, 40 k-points) to 73 s (36 atoms, 20 k-points) on 16 vCPUs, summing to 88 min.", "Our DFT code, PBEsol+U single point, 4 runs (18 atoms, spin-polarised): from 9 s (24 k-points, light settings) to 18 s (45 k-points) on 4 vCPUs (AMD EPYC), summing to 53 s.", "Our DFT code, PBEsol+U search for the lowest filling of the orbitals, 2 runs (18 atoms, 12 k-points, spin-polarised, light settings): 12 to 60 s each on 4 vCPUs (AMD EPYC).", "Our DFT code, PBEsol+U relaxation, 2 runs (18 atoms, spin-polarised): 19 s (168 k-points, 2 steps) and 23 s (45 k-points, 11 steps) on 16 vCPUs (AMD EPYC).", "Our DFT code, PBEsol+U single point with band energies, 3 runs (18 atoms, 168 k-points, spin-polarised): from 13 s (bands at 17 k-points) to 17 s (bands at 98 k-points) on 16 vCPUs (AMD EPYC), summing to 45 s.", "Our DFT code, PBEsol+U DFPT permittivity and Born charges with their ground state (18 atoms, 45 k-points, spin-polarised): 4.1 min on 16 vCPUs (AMD EPYC).", "phonopy, phonon spectrum and thermal properties from given force constants (18 atoms): 6 s on 4 vCPUs (AMD EPYC).", "phonopy, phonon density of states from given force constants (18 atoms): 4 s on 4 vCPUs (AMD EPYC).", "Together these used 25 vCPU-hours."]}}